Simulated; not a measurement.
{"property": "capture of carriers at a defect's level", "host": "rock-salt MgO", "formula": "MgO", "space_group": "Fm-3m", "defect": "Cu on a site of Mg", "symbol": "Cu_Mg", "level": "(0/-1)", "series": ["Capture at the levels of Cu_Mg in rock-salt MgO", "Capture at the (0/-1) level of Cu_Mg in rock-salt MgO, alone and with a neighbouring defect", "Capture at the (0/-1) level of defects on a site of Mg in rock-salt MgO", "Capture at the (0/-1) level of Cu on a cation's site, in several hosts"], "method": "Every value is calculated by DFT, and not measured, in our plane-wave PAW DFT code. Each is under its method's name: the screened hybrid HSE06; DD-r²SCAN, which is r²SCAN with a share of 1/ε∞ = 0.333 of unscreened exact exchange; the middle-range hybrid HISS; or plain r²SCAN, whose gap is too narrow. The cell has 160 sites, on r²SCAN's lattice, with one mean-value k-point and smooth cutoffs centred on 510 eV (HSE06 and HISS) and 540 eV (DD-r²SCAN and r²SCAN). Each charge's start came from a search of many sites, shapes and spins in r²SCAN and HSE06. HSE06 relaxed those starts. To find two states that a downhill path joins, one charge's structure is then given the other charge and relaxed. Each method relaxed both states at those spins, and followed each along the line through the minima, with closed shells kept unpolarised. Lower electronic states were searched for at both minima's structures, and not at the other points. The points take a looser SCF tolerance than the default, which moved a test's energy by under 0.2 meV. Where the carrier leaves its orbital on the defect, the difference of the two curves is extended as a straight line. Levels have Kumagai and Oba's correction (Phys. Rev. B 89, 195205), and count from that method's own band edges. The ions beyond the cell are added, as a second vibration that a point charge displaces, to the relaxation energies, Huang–Rhys factors, light, barriers and cross-sections. Cross-sections follow Alkauskas, Yan and Van de Walle (Phys. Rev. B 90, 075202), on each method's anharmonic curves. All take HSE06's electron–phonon coupling with the bands within 26 meV of the edge, uncorrected for the cell's charge, and a point charge's Sommerfeld factor at HSE06's harmonic mean mass. That analysis is by our own code. There is no spin–orbit coupling, dispersion term, vibrational entropy or narrowing of the gap by vibrations.", "lab_check": {"result": "This kind missed most of the marks that were set before it was compared with measurements. Only its levels passed. The figures are HSE06's, mostly for Si, Ge and GaN, and no gate oxide or silicon nitride was checked.", "levels": "Passed in HSE06 and DD-r²SCAN, and missed in the other two. 55 of 57 were found, and missed by 0.13 eV on average (10% of the gap), and by up to 0.67. DD-r²SCAN's missed by 0.13, HISS's by 0.18 and r²SCAN's by 0.28. Differences within a host missed by 0.14 eV, which is 90% of their mean size, though those over 0.2 eV had the right sign in 93% of pairs. The only three in oxides (Ga₂O₃ and ZnO) were all about 0.4 eV too shallow (34 to 71% of their depth). HSE06's gaps of GaN and AlN are 8% too narrow, and the other hybrids' 5 to 16% too wide. Oxides' gaps may be further off.", "relaxation_energies": "Missed. 20 were too large by 0.17 eV on average (53% of the measured mean), as an offset and not a factor, and the other hybrids' were larger still. In GaN about 0.07 eV of that comes from how the measured ones are defined. Changes within a host were good to 28%, and those over 0.1 eV had the right sign in 96% of pairs. Ten phonon energies were 37% too low, largely as they leave out the ions beyond the cell.", "light": "Missed. All 16 energies were too low, by 0.45 eV on average (17%; DD-r²SCAN's missed by 12% and HISS's by 11%) and by up to 1.3 in ZnO, though changes over 0.2 eV within a host all had the right sign. Ten widths in GaN were within 11% on average, but their order was unreliable.", "cross_sections": "Missed badly. 30 of 44 got a value. The 16 that release under three times their relaxation energy were off by a median factor of 10, and by up to 10⁵. The other 14 were off by a median factor of about 6,000, and by up to 10¹⁰ or more, nearly all too low, as were all 7 at attractive centres.", "barriers": "Missed. The cross-sections' own had a value for only 11, which missed by 0.02 eV on average, or as much as their size. Of the 16 classical barriers on the curves, 8 were under 0.1 eV, and the rest were 0.12 to 2.3 eV. So a high barrier or a small cross-section here doesn't show that the real capture is slow."}, "known_error": "A random sample, of 69 levels of 25 defects, was repeated in HSE06 in a cell about twice as large, at one k-point. In gaps over 2 eV the levels moved by 0.3% of the gap on average, the relaxation energies by 1.5% of their mean and the barriers by 5% of theirs. In narrower gaps those were 1.3%, 7% and 27%, the last mostly in a few cases. Cross-sections typically moved under twofold, but at worst by over 10⁵ (in Ge). By the later, fuller set of those repeats, about one in nine distances between the minima, and one in seven Huang–Rhys factors, moved by 10% or more. Searching 26 crossings in all coordinates changed their barriers by about 20% of their mean, and lowered 5 by over 0.1 eV. In a small cell, VASP's HSE06 repeated 172 sums of the two relaxation energies to 0.3% of their mean in the wider gaps, and to 0.5% in the narrower. In one more it ended in another electronic state, and was 55% higher. A barrier that rests on an extended curve is rough. Searching 47 defects again, with three times the random moves, found a state that was over 0.1 eV lower at 5 of their 154 stable charges (3%), all in oxides.", "definitions": "Q is the mass-weighted distance along the straight line from the higher charge's minimum (x = 0) to the lower's (x = 1). A charge's relaxation energy is its energy at the other's structure above its own minimum. Its phonon energy is from the cell's curvature along Q about that minimum, and its Huang–Rhys factor counts the phonons in its relaxation. A barrier on the curves is the least classical energy at which the two states meet, with the carrier at its band's edge. Tunnelling or a crossing off the line can make a real activation energy far lower, and a repulsive centre's field adds to it. Marcus's is (released − λ)²/4λ, for the mean relaxation energy λ, where the two are within twofold. A capture is inverted if it releases more than the final charge's relaxation energy. Light's energies are vertical ones, between the level and that band's edge. They're given where they lie in the gap and both charges keep the carrier on the defect, and don't show that it glows. A width is at half height, for a Gaussian. It takes one vibration along the line for all those in the cell, and so is narrower than they would give wherever soft and stiff ones both take part. A cross-section is for direct capture by many phonons alone, into one final structure, and is the coefficient over √(3kT/m), with the density-of-states mass. It leaves out capture through excited or hydrogen-like states, other vibrations, Auger capture and light, so a real one can be far larger. The carrier is taken to be in its band, though many oxides trap holes by themselves. A host's atom between the sites, with an empty site beside it, has sometimes just swung aside by about 1 Å, with its bonds whole. A small v is a vacancy.", "band_gap_eV": {"HSE06": 6.54, "DD-r²SCAN": 8.62, "HISS": 7.81, "r²SCAN": 5.69}, "level_above_valence_band_eV": {"HSE06": 3.8, "DD-r²SCAN": 5.23, "HISS": 4.38, "r²SCAN": 3.1}, "distance_between_the_minima_u½Å": {"HSE06": 1.47, "DD-r²SCAN": 1.45, "HISS": 1.49, "r²SCAN": 1.39}, "longest_move_of_an_atom_Å": {"HSE06": 0.19, "DD-r²SCAN": 0.19, "HISS": 0.19, "r²SCAN": 0.19}, "part_of_each_relaxation_energy_from_ions_beyond_the_cell_eV": 0.42, "states": [{"charge": 0, "net_spin_μB": 1, "structure_in_HSE06": "One Cu lies on a 6-fold site of Mg, with 6 O at 2.04 to 2.20 Å.", "relaxation_energy_eV": {"HSE06": 1.38, "DD-r²SCAN": 1.48, "HISS": 1.48, "r²SCAN": 1.28}, "phonon_energy_meV": {"HSE06": 63, "DD-r²SCAN": 67, "HISS": 65, "r²SCAN": 63}, "Huang_Rhys_factor": {"HSE06": 20.0, "DD-r²SCAN": 21.0, "HISS": 21.0, "r²SCAN": 18.0}}, {"charge": -1, "net_spin_μB": 0, "structure_in_HSE06": "One Cu lies on a 6-fold site of Mg, with 6 O at 2.22 Å.", "relaxation_energy_eV": {"HSE06": 1.43, "DD-r²SCAN": 1.51, "HISS": 1.54, "r²SCAN": 1.31}, "phonon_energy_meV": {"HSE06": 63, "DD-r²SCAN": 66, "HISS": 65, "r²SCAN": 63}, "Huang_Rhys_factor": {"HSE06": 21.0, "DD-r²SCAN": 21.0, "HISS": 22.0, "r²SCAN": 19.0}}], "electron_capture": {"reaction": "Cu_Mg(0) + e⁻ → Cu_Mg(-1)", "centre": "neutral", "energy_released_eV": {"HSE06": 2.74, "DD-r²SCAN": 3.39, "HISS": 3.43, "r²SCAN": 2.59}, "Marcus's_barrier_eV": {"HSE06": 0.31, "DD-r²SCAN": 0.6, "HISS": 0.61, "r²SCAN": 0.32}, "emitted_light_eV": {"HSE06": 1.31, "DD-r²SCAN": 1.88, "HISS": 1.9, "r²SCAN": 1.28}, "its_width_at_0_K_eV": {"HSE06": 0.75, "DD-r²SCAN": 0.78, "HISS": 0.78, "r²SCAN": 0.71}, "absorbed_light_that_frees_the_carrier_eV": {"HSE06": 4.12, "DD-r²SCAN": 4.87, "HISS": 4.92, "r²SCAN": 3.87}, "doubts_on_the_cross_section": "The coupling is that of one of several orbitals of nearly the same energy, so the carrier's own may differ.", "direct_multiphonon_cross_section_at_300_K_cm²": {"HSE06": 8.2e-18, "DD-r²SCAN": 5.7e-20, "HISS": 6e-20, "r²SCAN": 5.5e-18}, "its_range_among_the_hybrids_in_decades": 2.2, "in_HSE06": {"coupling_eV_per_u½Å": 0.037, "coupling_taken_at": "Cu_Mg(-1)", "Sommerfeld_factor_at_300_K": 1.0, "coefficient_at_300_K_cm³_per_s": 1.6e-10, "cross_section_cm²": {"150 K": 6.9e-18, "450 K": 1.4e-17}, "its_activation_energy_near_300_K_eV": 0.03}}, "hole_capture": {"reaction": "Cu_Mg(-1) + h⁺ → Cu_Mg(0)", "centre": "attractive", "energy_released_eV": {"HSE06": 3.8, "DD-r²SCAN": 5.23, "HISS": 4.38, "r²SCAN": 3.1}, "barrier_rests_on_an_extended_curve_in": "HSE06, DD-r²SCAN, HISS and r²SCAN", "barrier_on_the_curves_eV": {"DD-r²SCAN": "over 2.5"}, "Marcus's_barrier_eV": {"HSE06": 1.02, "DD-r²SCAN": 2.34, "HISS": 1.36, "r²SCAN": 0.63}, "emitted_light_eV": {"HSE06": 2.42, "DD-r²SCAN": 3.76, "HISS": 2.89, "r²SCAN": 1.82}, "its_width_at_0_K_eV": {"HSE06": 0.71, "DD-r²SCAN": 0.75, "HISS": 0.74, "r²SCAN": 0.69}, "absorbed_light_that_frees_the_carrier_eV": {"HSE06": 5.23, "DD-r²SCAN": 6.74, "HISS": 5.91, "r²SCAN": 4.41}, "doubts_on_the_cross_section": "The coupling along the line is very weak, as it is where symmetry forbids it, so other vibrations, or a band just past the edge, may carry the capture. An attractive centre often captures much faster through its hydrogen-like states.", "direct_multiphonon_cross_section_at_300_K_cm²": {"HSE06": "under 1e-24", "DD-r²SCAN": "under 1e-24", "HISS": "under 1e-24", "r²SCAN": 1.6e-23}, "in_HSE06": {"coupling_eV_per_u½Å": 0.0002, "coupling_taken_at": "Cu_Mg(0)", "Sommerfeld_factor_at_300_K": 15.0}}, "agreement_between_methods": {"the_level_lies": {"in the gap's upper half": "HSE06, DD-r²SCAN, HISS and r²SCAN"}, "the_lower_barrier_on_the_curves_is": {"the electron's": "HSE06, DD-r²SCAN, HISS and r²SCAN"}, "the_electron's_capture_is": {"inverted": "HSE06, DD-r²SCAN, HISS and r²SCAN"}, "the_hole's_capture_is": {"inverted": "HSE06, DD-r²SCAN, HISS and r²SCAN"}, "range_of_λ_among_the_hybrids_as_percent_of_its_mean": 7}, "atoms_in_HSE06": {"orbital_that_takes_the_carrier": "By Löwdin's projections at x = 0.5 and one k-point, which can make like atoms differ, it has 74% on Cu1 (mostly d), 7% on O2 (mostly p) and 7% on O1 (mostly p), and 0% on the half of the atoms that is furthest from the defect.", "bonds_and_near_distances_that_change_most_Å_from_0_to_-1": ["O1–Cu1 2.038 → 2.224", "O2–Cu1 2.038 → 2.223", "Mg1–O1 2.166 → 2.002", "Mg2–O2 2.166 → 2.002", "O4–Cu1 2.117 → 2.224", "O3–Cu1 2.117 → 2.223"], "columns": "atom | place at x = 0, in Å from the defect's middle | move to x = 1, in Å | moments at x = 0 and 1, in μB | Bader charges likewise", "nearest_atoms": ["Cu1 | 0.00 0.00 0.00 | 0.00 0.00 0.00 | 0.76 0.00 | 1.21 0.62", "O1 | 0.00 0.00 2.04 | 0.00 0.00 0.18 | 0.07 0.00 | -1.63 -1.69", "O2 | 0.00 0.00 -2.04 | 0.00 0.00 -0.18 | 0.07 0.00 | -1.63 -1.69", "O3 | 2.12 0.00 0.00 | 0.11 0.00 0.00 | 0.04 0.00 | -1.65 -1.69", "O4 | -2.12 0.00 0.00 | -0.11 0.00 0.00 | 0.04 0.00 | -1.65 -1.69", "O5 | 0.00 -2.20 0.00 | 0.00 -0.02 0.00 | 0.00 0.00 | -1.68 -1.69", "O6 | 0.00 2.20 0.00 | 0.00 0.02 0.00 | 0.00 0.00 | -1.68 -1.69", "Mg1 | 0.00 0.00 4.21 | 0.00 0.00 0.02 | 0.00 0.00 | 1.74 1.74", "Mg2 | 0.00 0.00 -4.21 | 0.00 0.00 -0.02 | 0.00 0.00 | 1.74 1.74"]}, "curves_in_HSE06": {"columns": "x | Q in u½Å | the cell's energy in eV above its own minimum, of Cu_Mg(0) | of Cu_Mg(-1). Brackets mark a point that the curve leaves out, as one charge's electrons are changing their state there or before it, and a dash one that wasn't obtained.", "points": ["-1.49 | -2.19 | 2.625 | 6.343", "-1.12 | -1.65 | 1.419 | 4.596", "-0.75 | -1.10 | 0.614 | 3.121", "-0.37 | -0.55 | 0.147 | 1.914", "0.00 | 0.00 | 0.000 | 1.010", "0.25 | 0.37 | 0.063 | 0.569", "0.50 | 0.73 | 0.247 | 0.253", "0.75 | 1.10 | 0.549 | 0.064", "1.00 | 1.47 | 0.964 | 0.000", "1.37 | 2.02 | (1.681) | 0.142", "1.76 | 2.59 | – | 0.607", "2.15 | 3.16 | – | 1.411", "2.54 | 3.74 | – | 2.617"]}, "host_crystal": {"primitive_cell_Å": ["2.1019 -2.1019 0.0000", "-2.1019 0.0000 -2.1019", "2.1019 2.1019 0.0000"], "supercell_matrix": [[1, 4, 5], [-1, -2, 3], [3, -2, -1]], "nearest_image_Å": 12.6, "means_over_directions_in_r²SCAN": {"optical_permittivity": 3.01, "static_permittivity": 9.8, "mean_longitudinal_optical_phonon_meV": 89}, "masses_of_one_band_and_valley_in_HSE06": {"electron": {"density_of_states": 0.36, "harmonic_mean": 0.36}, "hole": {"density_of_states": 2.3, "harmonic_mean": 0.86}}}, "run_times": ["HSE06 relaxation and search for lower electronic states in our DFT code, 3 runs (160 atoms): 19 to 34 s each on one H100.", "HSE06 in our DFT code: both charges' relaxations, the points of both curves, and the searches for lower electronic states (160 atoms): 175 s on one H100.", "HSE06 relaxation of the perfect supercell, and band edges in the primitive cell, in our DFT code (160 atoms): 14 s on one H200.", "HSE06 electron–phonon couplings with the band edges in our DFT code (160 atoms): 118 s on one H100.", "DD-r²SCAN in our DFT code: both charges' relaxations, the points of both curves, and the searches for lower electronic states (160 atoms): 244 s on one H100.", "DD-r²SCAN relaxation of the perfect supercell, and band edges in the primitive cell, in our DFT code (160 atoms): 20 s on one H200.", "HISS in our DFT code: both charges' relaxations, the points of both curves, and the searches for lower electronic states (160 atoms): 346 s on one H100.", "HISS relaxation of the perfect supercell, and band edges in the primitive cell, in our DFT code (160 atoms): 35 s on one H200.", "r²SCAN in our DFT code: both charges' relaxations, the points of both curves, and the searches for lower electronic states (160 atoms): 857 s on 32 vCPUs (AMD EPYC 9755).", "r²SCAN relaxation of the perfect supercell, and band edges in the primitive cell, in our DFT code (160 atoms): 13 s on 32 vCPUs (AMD EPYC)."]}